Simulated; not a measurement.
{"material": "amorphous La₂Hf₂O₇", "defect": "interstitial N", "method": "These results are calculated by density functional theory, in the hybrid HSE06 unless a key names another functional. The film is modelled by 6 periodic cells, with no surface, which were chosen from 8 for a low energy and a wide gap. First the learned potential PET-MAD-S 1.6 quenched them from the melt at about 80 K/ps, with springs to keep hot anions from pairing. r²SCAN then aged each by keeping whichever of over 100 local disturbances lowered it, and r²SCAN+rVV10 relaxed it to zero stress. Plain r²SCAN then relaxed its atoms once more. Each site is a random hollow of a cell. The film only relaxes about the defect, and isn't melted or annealed with it, so an impurity that was there during growth may be bonded otherwise. The search can move the defect by a bond or more, and to another place at each charge. Our plane-wave PAW DFT code relaxed each charge at fixed volume and spin, first in r²SCAN (500 eV) from distorted starts and from the neighbouring charges' structures, and then in HSE06 (450 eV) from the best of those, at Γ. Spin–orbit coupling and zero-point motion are left out. Charged cells have Kumagai and Oba's correction, and vertical levels that of Gake et al., both in our own code, with the film's dielectric constants from perturbation theory in r²SCAN, at Γ in one to three of its cells.", "known_error": "In our tests, mostly on vacancies, H and main-group guests in oxides and nitrides, a site's thermodynamic level in HSE06 moved by 0.05 eV in VASP at the same structures (root mean square), by 0.2 in a cell four times as large, and by 0.2 with 60% more starts, which moved a mean of six sites by 0.1. Most hardly moved, and a few by 1 eV or more. Those starts moved HSE06's vertical levels by 0.4 eV, and formation energies in both HSE06 and r²SCAN by 0.2, apart from two sites in Si₃N₄. Where we compared them, HSE06's gaps of such cells lay from about 1.5 eV under measured ones (SiO₂ and AlN) to about 1 over (Nb₂O₅), so whether a level near an edge is in a real film's gap isn't settled.", "check_against_measurements": "In HSE06, eleven vertical levels in amorphous oxides were 0.9 eV from measured absorption, photoemission and detrapping energies (root mean square), which misses our bar of 0.6, though an absorption also has the attraction that these leave out. The error in a change was 1.2 eV, against 2.1 for predicting none. HSE06's thermodynamic levels in two silicate glasses failed against redox potentials in melts: under 80% of pairs were in order, and changes were worse than predicting none. A melt compensates each charge and these cells don't, and the errors follow the defect's charge, by about 1 eV for each unit.", "definitions": "A level is the Fermi level at which two relaxed charges are equal in energy, whatever barrier lies between them. A vertical level keeps the atoms of its first charge, and has no attraction between electron and hole. Each method's edges are its own highest filled and lowest empty levels of the same cell with nothing added. They can be tail states, and they and the film's own traps can lie on the miscoordinated atoms that a fast quench leaves. U is the level at which a charge gains an electron less that at which it loses one. It is given only at sites where every carrier is on or beside the defect, so its mean needn't be the difference of the mean levels. A carrier counts as spread if under about half of it lies in a sphere of 15 atoms' volume. So small a cell can't hold a shallow, hydrogen-like state. A state with no unpaired electron is spin-restricted. Each method has its own state of each charge, which is the lowest that it found, except that one with a spread carrier has to be 0.7 eV lower to count, and one with a carrier trapped elsewhere 0.5 eV. Charges that weren't tried can be lower, as the film itself can trap further carriers. A bond is any contact within 0.45 Å of the covalent radii's sum that no third atom bridges at over 80°. Formation energies have the Fermi level at the method's own valence edge, and exchange atoms with N₂ molecules. They leave out what the glass itself gained, where undoing the defect shows a gain. An atom's spin or share is that in its Voronoi cell.", "charges_tried": ["+1", "0", "−1", "−2", "−3"], "site": "2 of 6", "place_angstrom": [8.81, 1.3, 0.23], "the_host_cells_atoms_by_number_of_bonds_in_r2scan": {"Hf": {"5": 1, "6": 17, "7": 2}, "La": {"6": 1, "7": 10, "8": 9}, "O": {"3": 13, "4": 55, "5": 2}}, "structure_before_relaxing_made_from_the_r2scan_host": {"lattice_angstrom": [[11.857, -0.414, -0.099], [-0.416, 11.596, -0.217], [-0.102, -0.222, 11.508]], "positions_angstrom": {"Hf1": [1.47, 8.93, 4.31], "Hf2": [7.55, 11.41, 9.26], "Hf3": [2.29, 0.39, 5.08], "Hf4": [8.25, 9.56, 6.83], "Hf5": [4.91, 8.23, 5.99], "Hf6": [11.11, 3.63, 7.07], "Hf7": [2.68, 2.45, 7.59], "Hf8": [8.72, 3.78, 10.34], "Hf9": [5.84, 8.78, 2.05], "Hf10": [3.91, 6.33, 3.32], "Hf11": [2.47, 0.66, 10.66], "Hf12": [2.04, 5.89, 6.21], "Hf13": [1.35, 3.38, 4.1], "Hf14": [3.97, 5.89, 11.33], "Hf15": [1.48, 6.65, 9.42], "Hf16": [10.89, 9.5, 9.53], "Hf17": [10.26, 7.0, 11.41], "Hf18": [7.69, -0.51, 4.3], "Hf19": [4.22, 3.43, 1.7], "Hf20": [9.77, 8.72, 3.21], "La21": [5.21, -0.06, 6.84], "La22": [10.74, 7.18, 7.08], "La23": [10.96, 1.38, 10.07], "La24": [7.7, 6.03, 5.31], "La25": [7.95, 2.4, 7.23], "La26": [4.32, 0.1, 2.28], "La27": [1.73, 8.95, 0.97], "La28": [7.31, 5.66, 1.47], "La29": [10.96, 5.64, 3.89], "La30": [11.07, 0.12, 6.3], "La31": [4.85, 9.31, 10.22], "La32": [5.19, 2.8, 4.82], "La33": [0.51, 0.69, 2.02], "La34": [8.5, 10.74, 0.86], "La35": [9.25, 2.46, 13.62], "La36": [2.11, 9.68, 7.72], "La37": [7.42, 7.18, 9.24], "La38": [0.96, 4.46, 0.63], "La39": [5.74, 2.06, 10.44], "La40": [5.1, 4.9, 7.87], "O41": [9.47, 7.31, 1.72], "O42": [0.18, 6.56, 11.34], "O43": [2.83, 4.45, 7.37], "O44": [2.36, 5.15, 4.14], "O45": [7.68, 3.36, 12.08], "O46": [3.18, 9.29, 5.47], "O47": [6.01, 6.85, 7.01], "O48": [8.44, 7.58, 7.09], "O49": [0.46, 4.56, 5.57], "O50": [6.06, 12.42, 8.31], "O51": [9.37, 10.76, 10.06], "O52": [0.77, 7.41, 5.57], "O53": [10.29, 9.56, 7.52], "O54": [0.75, -0.14, 9.64], "O55": [4.74, 2.51, 7.17], "O56": [2.75, 0.4, 7.08], "O57": [2.85, 7.63, 10.77], "O58": [10.05, 2.2, 6.11], "O59": [8.96, -0.02, 7.62], "O60": [8.43, 0.64, 2.88], "O61": [0.64, 10.4, 5.58], "O62": [9.88, 5.11, 6.14], "O63": [6.47, 9.71, 5.75], "O64": [8.68, 4.9, 3.2], "O65": [0.57, 1.38, 4.38], "O66": [9.73, 7.69, 9.58], "O67": [5.12, 4.34, 0.11], "O68": [0.5, 8.48, 9.04], "O69": [8.51, 1.71, 10.03], "O70": [-0.65, 9.48, 0.07], "O71": [7.18, 9.48, 8.64], "O72": [-0.2, 3.97, 2.82], "O73": [-0.09, 8.36, 3.09], "O74": [9.03, 10.28, 4.98], "O75": [2.38, 5.06, 10.33], "O76": [3.85, 6.52, 5.47], "O77": [6.32, 11.29, 10.86], "O78": [8.59, 5.75, 10.93], "O79": [9.68, 7.43, 4.75], "O80": [12.14, 5.31, 7.94], "O81": [10.36, 10.38, 2.35], "O82": [3.57, -0.82, 9.81], "O83": [5.65, 10.54, 3.06], "O84": [0.52, 2.46, 7.78], "O85": [4.5, 9.31, 7.7], "O86": [6.87, 8.73, 0.28], "O87": [2.62, 2.49, 5.44], "O88": [9.87, 3.48, 8.65], "O89": [2.58, 7.15, 7.83], "O90": [4.27, 9.59, 1.01], "O91": [10.33, 0.79, 12.39], "O92": [1.82, 11.26, 0.56], "O93": [6.94, 0.99, 5.46], "O94": [1.8, 10.71, 3.19], "O95": [10.45, 3.43, 11.41], "O96": [7.0, 3.92, 9.13], "O97": [7.82, 9.27, 2.79], "O98": [5.08, 6.91, 1.48], "O99": [4.06, 1.74, 0.41], "O100": [5.15, 4.68, 3.15], "O101": [6.73, 4.14, 6.11], "O102": [5.57, 7.63, 3.92], "O103": [2.45, 2.71, 2.51], "O104": [5.44, 2.16, 2.59], "O105": [2.64, 7.91, 2.95], "O106": [3.31, 2.07, 9.43], "O107": [3.05, 5.3, 1.53], "O108": [5.27, 6.45, 9.89], "O109": [12.99, 1.82, -0.18], "O110": [3.8, 12.15, 4.46], "N111": [8.81, 1.3, 0.23]}}, "gap_in_hse06_ev": 5.18, "gap_in_r2scan_ev": 4.05, "levels": [{"charges": "+1/0", "above_valence_edge_in_hse06_ev": 1.94, "below_conduction_edge_in_hse06_ev": 3.24, "above_valence_edge_in_r2scan_ev": 1.22}, {"charges": "0/−1", "above_valence_edge_in_hse06_ev": 2.33, "below_conduction_edge_in_hse06_ev": 2.86, "above_valence_edge_in_r2scan_ev": 1.53}, {"charges": "−1/−2", "above_valence_edge_in_hse06_ev": 3.0, "below_conduction_edge_in_hse06_ev": 2.18, "above_valence_edge_in_r2scan_ev": 2.07}, {"charges": "−2/−3", "above_valence_edge_in_hse06_ev": 2.26, "below_conduction_edge_in_hse06_ev": 2.92, "above_valence_edge_in_r2scan_ev": 1.54}, {"charges": "−1/−3", "above_valence_edge_in_hse06_ev": 2.63, "below_conduction_edge_in_hse06_ev": 2.55, "above_valence_edge_in_r2scan_ev": 1.8}], "vertical_levels": [{"from_charge": "+1", "to_charge": "0", "above_valence_edge_in_hse06_ev": 3.61, "below_conduction_edge_in_hse06_ev": 1.58}, {"from_charge": "0", "to_charge": "+1", "above_valence_edge_in_hse06_ev": 0.35, "below_conduction_edge_in_hse06_ev": 4.83}, {"from_charge": "0", "to_charge": "−1", "above_valence_edge_in_hse06_ev": 3.81, "below_conduction_edge_in_hse06_ev": 1.37}, {"from_charge": "−1", "to_charge": "0", "above_valence_edge_in_hse06_ev": 0.87, "below_conduction_edge_in_hse06_ev": 4.31}, {"from_charge": "−2", "to_charge": "−1", "above_valence_edge_in_hse06_ev": 0.64, "below_conduction_edge_in_hse06_ev": 4.55}, {"from_charge": "−2", "to_charge": "−3", "above_valence_edge_in_hse06_ev": 3.62, "below_conduction_edge_in_hse06_ev": 1.57}, {"from_charge": "−3", "to_charge": "−2", "above_valence_edge_in_hse06_ev": 1.08, "below_conduction_edge_in_hse06_ev": 4.1}], "u_by_charge_in_hse06_ev": {"0": 0.38, "−1": 0.68, "−2": -0.74}, "states_in_hse06": [{"charge": "+1", "unpaired_electrons": 2, "carriers": "on or beside the defect", "lowest_of_the_charges_tried_at_fermi_levels": "below 1.94 eV", "formation_energy_in_hse06_ev": 1.21, "formation_energy_in_r2scan_ev": 1.78, "correction_included_in_hse06_ev": 0.13, "bonds_of_the_added_N": "O at 1.24, Hf at 2.52, La at 2.64, La at 2.74 Å", "new_bonds_between_anions": ["O91–N111 at 1.24 Å"], "atoms_with_most_spin": [{"atom": "N111", "spin": 1.24}, {"atom": "O91", "spin": 0.53, "from_the_added_atom_angstrom": 1.2, "bonds": "N at 1.24, La at 2.54, La at 2.75, La at 3.12 Å"}], "other_minima": [{"uncorrected_energy_over_this_in_hse06_ev": 0.18, "unpaired_electrons": 2}, {"uncorrected_energy_over_this_in_hse06_ev": 0.27, "unpaired_electrons": 0}], "unpaired_electrons_tried_in_either_method": [0, 2], "starts": {"HSE06": 3, "r²SCAN": 24}, "largest_force_ev_per_angstrom": 0.028, "relaxed_positions_of_atoms_that_moved_over_0.15_angstrom": {"Hf8": [8.61, 3.61, 10.37], "Hf16": [10.89, 9.35, 9.57], "Hf17": [10.48, 6.72, 11.43], "La23": [11.08, 1.23, 9.65], "La28": [7.49, 5.77, 1.45], "La29": [11.22, 5.89, 3.47], "La34": [8.17, 10.74, 0.86], "La35": [9.02, 2.59, 14.37], "La38": [1.02, 4.59, 0.49], "La39": [5.31, 2.05, 10.04], "La40": [4.99, 5.05, 7.82], "O42": [-0.08, 5.97, 10.45], "O44": [2.19, 5.24, 4.05], "O45": [7.98, 3.44, 12.33], "O51": [9.45, 10.73, 10.22], "O54": [0.8, -0.28, 9.58], "O55": [4.71, 2.52, 7.48], "O58": [9.97, 2.27, 6.0], "O62": [9.62, 5.08, 6.56], "O64": [8.58, 4.97, 3.34], "O68": [0.5, 8.43, 8.86], "O69": [8.64, 1.6, 10.11], "O70": [-0.33, 9.15, -0.03], "O72": [-0.34, 3.87, 2.86], "O73": [-0.1, 8.75, 3.14], "O75": [2.53, 5.04, 10.2], "O78": [8.72, 5.61, 10.93], "O80": [12.26, 5.33, 7.64], "O81": [10.18, 10.43, 2.01], "O82": [3.66, -0.7, 9.81], "O88": [10.05, 3.37, 8.87], "O89": [2.65, 7.16, 7.7], "O91": [10.2, 1.52, 12.39], "O95": [11.8, 5.87, 12.83], "O100": [5.01, 4.63, 3.22], "O102": [5.44, 7.72, 3.93], "O106": [2.98, 2.12, 9.51], "O109": [12.78, 1.64, -0.19], "N111": [10.5, 2.82, 0.3]}}, {"charge": "0", "unpaired_electrons": 1, "carriers": "on or beside the defect", "lowest_of_the_charges_tried_at_fermi_levels": "above 1.94 eV and below 2.33 eV", "formation_energy_in_hse06_ev": 3.16, "formation_energy_in_r2scan_ev": 2.99, "bonds_of_the_added_N": "O at 1.35, Hf at 2.26, La at 2.49, La at 2.67 Å", "new_bonds_between_anions": ["O95–N111 at 1.35 Å"], "atoms_with_most_spin": [{"atom": "N111", "spin": 0.67}, {"atom": "O95", "spin": 0.24, "from_the_added_atom_angstrom": 1.3, "bonds": "N at 1.35, Hf at 2.35, La at 2.46, La at 2.99 Å"}], "other_minima": [{"uncorrected_energy_over_this_in_hse06_ev": 0.09, "unpaired_electrons": 1}], "unpaired_electrons_tried_in_either_method": [1, 3], "starts": {"HSE06": 2, "r²SCAN": 32}, "largest_force_ev_per_angstrom": 0.037, "relaxed_positions_of_atoms_that_moved_over_0.15_angstrom": {"Hf8": [8.48, 3.74, 10.27], "Hf17": [10.31, 6.82, 11.36], "La28": [7.48, 5.74, 1.47], "La35": [9.19, 2.47, 13.81], "La38": [1.09, 4.49, 0.73], "La39": [5.41, 2.0, 10.14], "O42": [0.38, 6.65, 11.24], "O45": [7.83, 3.44, 12.18], "O55": [4.71, 2.48, 7.32], "O70": [-0.64, 9.34, 0.05], "O72": [-0.22, 3.81, 2.91], "O78": [8.49, 5.75, 10.82], "O91": [10.27, 0.95, 12.42], "O95": [10.53, 4.66, 12.27], "O96": [6.87, 3.81, 9.07], "O106": [3.12, 2.07, 9.48], "N111": [10.62, 3.99, -0.24]}}, {"charge": "−1", "unpaired_electrons": 0, "carriers": "on or beside the defect", "lowest_of_the_charges_tried_at_fermi_levels": "above 2.33 eV and below 2.63 eV", "formation_energy_in_hse06_ev": 5.48, "formation_energy_in_r2scan_ev": 4.52, "correction_included_in_hse06_ev": 0.01, "bonds_of_the_added_N": "O at 1.48, Hf at 2.18, La at 2.43, La at 2.55, La at 2.55 Å", "new_bonds_between_anions": ["O91–N111 at 1.48 Å"], "unpaired_electrons_tried_in_either_method": [0, 2], "starts": {"HSE06": 1, "r²SCAN": 35}, "largest_force_ev_per_angstrom": 0.028, "relaxed_positions_of_atoms_that_moved_over_0.15_angstrom": {"Hf8": [8.76, 3.63, 10.42], "Hf17": [10.43, 6.78, 11.49], "La22": [10.8, 7.18, 6.93], "La23": [11.04, 1.31, 9.83], "La29": [11.16, 5.85, 3.5], "La33": [0.47, 0.85, 1.97], "La34": [8.26, 10.74, 0.83], "La35": [9.11, 2.58, 13.85], "La37": [7.55, 7.09, 9.19], "La38": [0.86, 4.57, 0.52], "O41": [9.42, 7.46, 1.69], "O42": [-0.17, 6.03, 10.47], "O62": [9.72, 5.08, 6.4], "O68": [0.45, 8.44, 8.85], "O70": [-0.33, 9.2, -0.04], "O73": [-0.09, 8.73, 3.16], "O78": [8.69, 5.63, 11.0], "O80": [12.28, 5.32, 7.66], "O81": [10.26, 10.48, 2.02], "O88": [10.01, 3.39, 8.76], "O91": [10.3, 1.41, 12.18], "O95": [11.69, 5.89, 12.88], "N111": [10.46, 3.01, 0.13]}}, {"charge": "−2", "unpaired_electrons": 1, "carriers": "on or beside the defect", "formation_energy_in_hse06_ev": 8.49, "formation_energy_in_r2scan_ev": 6.59, "correction_included_in_hse06_ev": 0.2, "bonds_of_the_added_N": "Hf at 2.12, La at 2.40, La at 2.48, La at 2.66 Å", "atoms_with_most_spin": [{"atom": "N111", "spin": 0.81}], "other_minima": [{"uncorrected_energy_over_this_in_hse06_ev": 0.16, "unpaired_electrons": 1}], "unpaired_electrons_tried_in_either_method": [1], "starts": {"HSE06": 2, "r²SCAN": 30}, "largest_force_ev_per_angstrom": 0.041, "relaxed_positions_of_atoms_that_moved_over_0.15_angstrom": {"Hf17": [10.43, 6.75, 11.44], "La24": [7.85, 5.94, 5.32], "La29": [11.17, 5.85, 3.44], "La34": [8.39, 10.84, 0.86], "La38": [0.93, 4.62, 0.51], "La39": [5.57, 2.03, 10.25], "O42": [-0.13, 6.07, 10.42], "O62": [9.69, 5.07, 6.46], "O68": [0.49, 8.46, 8.85], "O70": [-0.4, 9.2, -0.04], "O72": [-0.17, 3.83, 2.76], "O73": [-0.1, 8.7, 3.19], "O75": [2.49, 5.06, 10.21], "O80": [12.28, 5.31, 7.65], "O81": [10.29, 10.37, 2.1], "O95": [11.82, 6.01, 12.83], "N111": [10.52, 3.57, -0.07]}}, {"charge": "−3", "unpaired_electrons": 0, "lowest_of_the_charges_tried_at_fermi_levels": "above 2.63 eV", "formation_energy_in_hse06_ev": 10.75, "formation_energy_in_r2scan_ev": 8.13, "correction_included_in_hse06_ev": 0.49, "bonds_of_the_added_N": "Hf at 1.98, La at 2.34, La at 2.43, La at 2.44 Å", "unpaired_electrons_tried_in_either_method": [0], "starts": {"HSE06": 1, "r²SCAN": 15}, "largest_force_ev_per_angstrom": 0.015, "relaxed_positions_of_atoms_that_moved_over_0.15_angstrom": {"Hf17": [10.4, 6.8, 11.47], "La24": [7.84, 5.93, 5.32], "La29": [11.13, 5.84, 3.45], "La38": [0.82, 4.65, 0.48], "O42": [-0.13, 6.19, 10.43], "O62": [9.71, 5.06, 6.43], "O68": [0.48, 8.48, 8.85], "O70": [-0.43, 9.26, -0.01], "O73": [-0.1, 8.68, 3.23], "O80": [12.29, 5.3, 7.66], "O95": [11.78, 6.04, 12.85], "O103": [2.56, 2.58, 2.63], "N111": [10.48, 3.55, -0.01]}}]}